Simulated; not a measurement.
{"formula": "RbCuCl2F", "space_group": "I4/mcm", "property": "band gap", "method": {"name": "HSE06, without phonons or spin–orbit coupling", "program": "dft", "known_error": "In our tests on 44 magnetic insulators of 3d metals, HSE06 missed the measured gap, mostly an edge of absorption, by 0.7 eV on average, and was usually too wide."}, "notes": ["Whether the gap is direct is judged in the zone of the magnetic cell, which is twice as large as the crystal's primitive cell and folds its bands.", "Excitations within a partly filled d shell can absorb light far below this gap.", "The remaining notes are on the crystal's structure and ground state.", "r²SCAN can choose the wrong magnetic order, or give one to a crystal that really has none."], "values": {"band_gap_eV": 3.42, "gap_type": "direct", "least_direct_gap_eV": 3.42, "sizes_of_the_largest_moments_within_atomic_spheres_μB": {"Cu": 0.74}}, "structure": {"cell": {"a": 7.473, "c": 7.769}, "sites": [["Rb", "4a", 0, 0, 0.25], ["Cu", "4d", 0, 0.5, 0], ["Cl", "8h", 0.2122, 0.7122, 0], ["F", "4b", 0, 0.5, 0.25]], "relaxed_in": "r²SCAN", "starting_structure": "a calculated one, made by putting other elements into a structure from the Materials Project or the Crystallography Open Database and relaxing it with the learned potential PET-OMat"}, "ground_state": {"method": "r²SCAN", "program": "dft", "energy_above_hull_meV_per_atom": 31, "band_gap_eV": 1.19, "magnetic_order": "antiferromagnetic"}, "run_times": {"this_property": ["HSE06 single point with band energies (20 atoms, 3×3×3 k-mesh, bands at 5 k-points, spin-polarised): 42 s on 16 vCPUs (Intel Xeon)."]}}